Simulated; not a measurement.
{"formula": "LaB2O4F", "space_group": "Pbca", "property": "Bader charges", "method": {"name": "r²SCAN, with Bader's analysis of the density", "program": "our DFT code", "known_error": "In our tests on over 100 crystals, our DFT code's and VASP's mean charges of an element differed by 0.01 e in the median, and by about 0.3 e at most, in perchlorates, where our DFT code's match a calculation with all the electrons."}, "notes": ["Sites are numbered by element in the order of the structure's list, and are given only where an element's atoms differ by 0.05 e or more.", "A Bader charge is not an oxidation state: in a salt it's usually smaller, and in an alloy it also counts how the atoms share the space.", "Our own script averages the atoms' charges, and gives any maximum of the density on a bond between two like atoms of a non-metal or metalloid to those atoms.", "The remaining notes are on the crystal's structure and ground state.", "The gap in r²SCAN is typically 20 to 30% too narrow, by our tests."], "structure": {"cell": {"a": 7.324, "b": 8.245, "c": 12.676}, "sites": [["La", "8c", 0.2479, 0.1134, 0.0234], ["B", "8c", 0.1543, 0.66, 0.3274], ["B", "8c", 0.2392, 0.5899, 0.7286], ["O", "8c", 0.0732, 0.6032, 0.4139], ["O", "8c", 0.1907, 0.6729, 0.8202], ["O", "8c", 0.2063, 0.5702, 0.2407], ["O", "8c", 0.2281, 0.6435, 0.6305], ["F", "8c", 0.0689, 0.1342, 0.4505]], "relaxed_in": "r²SCAN", "starting_structure": "a calculated one from the Materials Project"}, "values": {"mean_charges_e": {"La": 2.34, "B": 2.43, "O": -1.6, "F": -0.81}, "charges_of_unlike_sites_e": {"O1": -1.56, "O2": -1.64, "O3": -1.64, "O4": -1.54}, "mean_basin_volumes_Å3": {"La": 17.5, "B": 1.6, "O": 15.3, "F": 13.9}}, "ground_state": {"method": "r²SCAN", "program": "our DFT code", "energy_above_hull_meV_per_atom": 17, "magnetic_order": "none"}, "run_times": {"this_property": ["Our DFT code, r²SCAN single point with Bader charges (64 atoms, 75 k-points): 50 s on 16 vCPUs (AMD EPYC)."]}}